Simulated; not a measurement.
{"reaction": "[Fe(H₃SiO₄)(H₂O)₅]⁺ + H₃SiO₄⁻ ⇌ [Fe(H₃SiO₄)₂(H₂O)₄] + H₂O", "what": "Binding of H₃SiO₄⁻, to give Fe(II) with 2 × silicate, at a net charge of 0", "ligand": {"name": "silicate", "as_a_neutral_molecule": "H₄SiO₄", "SMILES_without_its_movable_protons,_and_with_its_donors_numbered": "[O-:1][Si]([O-:2])([O-:3])[O-:4]"}, "about": "An equilibrium in water at 25 °C and infinite dilution, of the sort that decides what wet etches, cleans and polishes dissolve and keep in solution. A complex here has one central atom, and is given in its lowest form found, with whatever number of bound waters that has. Ions and ligands are crossed to fill series, so many of these species would really precipitate, polymerise or react further, or form too slowly to be seen, and none of that is considered.", "series": ["Binding of H₃SiO₄⁻, to give M(II) with 2 × silicate, at a net charge of 0", "Binding of L, with a charge of −1, to give Fe(II) with 2 × L, at a net charge of 0", "Binding of H₃SiO₄⁻, to give Fe(II) with n × silicate, at a net charge of +2 − n"], "method": {"solvent": "There are two models of the water, both inside a continuum. The fuller one gives each solute 12 explicit outer waters, beyond any that are bound to its centre. The other has no outer waters. The continuum has no hydrogen bonds, and hydrates small or highly charged ions too weakly, so without outer waters a reaction that neutralises charge is often too favourable by many powers of ten.", "structures": "The learned potential OrbMol-v2, with a cheap continuum and corrections from DFT, searched the number of bound waters, the donors, the protons' places, the shape and the conformation. The lowest forms were then relaxed in B3LYP-D4 by PySCF, in C-PCM water with SMD's radii, with def2-SVP on H to F, def2-TZVP on heavier atoms (less the main groups' f functions), and diffuse functions on N, chalcogens and halogens. They were ranked by their free energy in ωB97M-V, the main method, less 8 kJ/mol for each bound water, which is our estimate of its gain from outer waters. The lowest was given outer waters, as were any close second and any likely form with one or two more bound waters, which may last only among outer ones. The lowest of those was then taken, by that method and the potential's vibrations, or by DFT's own where those were in doubt. It's used in every method. The model with no outer waters uses the form from which that cluster was begun, which needn't be its own lowest. Except under its clusters, a species is described below as it is with no outer waters.", "outer_waters": "The learned potential searched about 250 arrangements of the outer waters on that form, and B3LYP-D4 relaxed the whole of the likeliest cluster in which the solute keeps its protons and ligands. Its vibrations are from one-sided differences of DFT's forces, less the potential's estimate of their anharmonic error. A solute X has the chemical potential of X(H₂O)₁₂, less that of (H₂O)₁₂ at a twelfth of the liquid's concentration. One minimum so stands for the liquid's many arrangements. Bound waters may come off as it relaxes, which leaves more than 12 outer ones, and those further ones are subtracted at water's own chemical potential. The solute's conformation isn't searched again among the waters, so it may keep an inner hydrogen bond that they would really open. A free ligand, or an ion with only water's ligands, usually has the mean of two or three independent searches. Any CCSD(T) value with outer waters is ωB97M-V's, plus what CCSD(T) changes in the reaction without them, in which each proton is for this counted as H₃O⁺ less H₂O. There is none if a species has another form among the waters.", "free_energies": "All methods share the terms for nuclear motion: a rigid rotor with B3LYP-D4's unscaled harmonic vibrations, from differences of its forces, with Grimme's free-rotor entropy for modes under about 100 cm⁻¹. Small imaginary wavenumbers, which waters' nearly free turns often give, count as real. The terms include the spin's multiplicity and the symmetry number, which for a complex and its clusters is that of its donors on the nearest ideal polyhedron, halved if it's chiral and its ligand isn't. A linear complex has the whole molecule's, if that is larger. Other forms, conformers and orbital degeneracy aren't counted. Solutes are at 1 mol/L, and water is the pure liquid.", "energies": "Final energies are single points by PySCF, in the def2-TZVPD basis with density fitting, in SMD's continuum of water at 25 °C, with SMD18's radii for Br and I and at least 2 Å for each metal. Elements past Kr have def2's scalar-relativistic core potentials, and there is no other relativity, no spin–orbit coupling and no counterpoise correction. The second continuum is C-PCM, with 1.2 times the van der Waals radii (1.32 Å for H, and at least 2.4 Å for metals) and no surface tensions. The values in a vacuum are on the same structures. There most ions with two or more negative charges don't bind their last electrons, which only the basis holds in. Open shells are unrestricted. Several fillings of the centre's open shell were tried where its levels lie close.", "water": "With outer waters, a water molecule's chemical potential is the step from (H₂O)₁₂ to (H₂O)₁₃, by the means of about 16 searches of each. Without them, it's that of one molecule in the continuum, at 55.34 mol/L.", "properties": "Charges, spins and Wiberg's bond orders are of ωB97M-V's orbitals in SMD, in intrinsic atomic orbitals that are built on the free atoms' Hartree–Fock orbitals. The frontier levels are that calculation's too, where the lowest empty one is often a diffuse state, and the dipole is about the centre of mass.", "tests": "Of 464 species that were searched again with twice the starts, 13 came out over 14 kJ/mol lower with outer waters, which is 2.5 powers of ten in a constant, and 13 as much higher. The largest fall was 25 kJ/mol. Of 925 searches of outer waters on ions that had several, 1 ended over 25 kJ/mol above their middle one, or the lower of two. Such a stray is left out, but wouldn't be noticed in a complex with a ligand, which nearly always has only one. In 189 reactions with no outer waters, ωB97M-V/def2-QZVPPD was 2.9 kJ/mol from the main method on average (4.2% of their free energies' mean size). In 189 reactions with no outer waters, ωB97M-V by Psi4 was 0.9 kJ/mol from the main method on average (1.3% of their free energies' mean size).", "runs": "The runs below include those on rival forms, whose warnings needn't apply to the forms that are used."}, "results": [{"model": "with 12 outer waters", "equation": "[Fe(H₃SiO₄)(H₂O)₅]⁺ + H₃SiO₄⁻ ⇌ [Fe(H₃SiO₄)₂(H₂O)₄] + H₂O", "known_error": "Against 553 binding constants that were measured, or follow from measured constants, ωB97M-V's values with 12 outer waters were 2.5 powers of ten off on average (50% of their mean size), with a mean error of +1.8. The other methods' average misses were: PBE0-D3(BJ) 3.3, r²SCAN-D4 2.9, CCSD(T) 2.5 (on 131). Between like-charged cases that differ only in the ion or the ligand, the 2741 changes were off by 67% of their measured mean size, and 92% of the 1754 of a power of ten or more had the right sign. Within one oxidation state, the 2708 changes were off by 67% of their measured mean size, and 92% of the 1736 of a power of ten or more had the right sign. The check of ωB97M-V, whose marks were 2 powers of ten, 50% and 85%, was missed. For the 270 with a ligand that we class, like this one, as binding by one donor, the mean error was +0.3, with a standard deviation of 1.9. For the 47 with this case's charges, the mean error was +0.0, with a standard deviation of 2.1. For the 8 with this ion, the mean error was +4.6, with a standard deviation of 3.8. For the 5 with this ligand, the mean error was −0.6, with a standard deviation of 1.7.", "scatter": "Independent searches of one solute's outer waters scatter by about 6 kJ/mol, which here is a standard deviation of about 1.5 in the value.", "log₁₀ K of binding": {"ωB97M-V": 4.4, "PBE0-D3(BJ)": 4.4, "r²SCAN-D4": 3.9}, "agreement": "The 3 methods agree in sign, and span 0.5, or 11% of ωB97M-V's value. They share the structures and the model of the water, whose errors aren't in that spread."}, {"model": "with no outer waters", "equation": "[Fe(H₃SiO₄)(H₂O)₅]⁺ + H₃SiO₄⁻ ⇌ [Fe(H₃SiO₄)₂(H₂O)₄] + H₂O", "known_error": "Against 553 binding constants that were measured, or follow from measured constants, ωB97M-V's values with no outer waters were 9.3 powers of ten off on average (185% of their mean size), with a mean error of +9.3. The other methods' average misses were: PBE0-D3(BJ) 10.0, r²SCAN-D4 10.1, LC-ωPBE-D3(BJ) 10.4, CCSD(T) 9.1 (on 188). Between like-charged cases that differ only in the ion or the ligand, the 2741 changes were off by 121% of their measured mean size, and 93% of the 1754 of a power of ten or more had the right sign. Within one oxidation state, the 2708 changes were off by 120% of their measured mean size, and 93% of the 1736 of a power of ten or more had the right sign. The check of ωB97M-V, whose marks were 2 powers of ten, 50% and 85%, was missed. For the 270 with a ligand that we class, like this one, as binding by one donor, the mean error was +6.9, with a standard deviation of 5.1. For the 47 with this case's charges, the mean error was +7.4, with a standard deviation of 4.2. For the 8 with this ion, the mean error was +8.9, with a standard deviation of 8.7. For the 5 with this ligand, the mean error was +8.7, with a standard deviation of 4.0.", "log₁₀ K of binding": {"ωB97M-V": 7.0, "PBE0-D3(BJ)": 7.2, "r²SCAN-D4": 7.9, "LC-ωPBE-D3(BJ)": 7.4}, "agreement": "The 4 methods agree in sign, and span 0.9, or 13% of ωB97M-V's value. They share the structures and the model of the water, whose errors aren't in that spread.", "in_another_continuum": {"ωB97M-V in C-PCM": 10.4}}], "free_energy's_parts_kJ_per_mol": {"ωB97M-V energy in a vacuum": -470.6, "ωB97M-V SMD solvation": 395.1, "B3LYP-D4 nuclear motion, with spin and symmetry": 35.4, "total with no outer waters": -40.0, "ωB97M-V change to the model with outer waters": 14.7, "total with 12 outer waters": -25.3}, "second_search": {"about": "The species were searched again, with twice the starts and other random numbers, and their outer waters once more. The record's other values are the first search's.", "equation": "[Fe(H₃SiO₄)(H₂O)₅]⁺ + H₃SiO₄⁻ ⇌ [Fe(H₃SiO₄)₂(H₂O)₄] + H₂O", "ωB97M-V's log₁₀ K of binding": {"with 12 outer waters": 2.8, "with no outer waters": 6.4}, "ωB97M-V_free_energy_above_the_first_search's_form_with_no_outer_waters_kJ_per_mol": {"[Fe(H₃SiO₄)(H₂O)₅]⁺": -1.9, "H₃SiO₄⁻": -1.4, "[Fe(H₃SiO₄)₂(H₂O)₄]": 0.4}}, "species": [{"species": "[Fe(H₃SiO₄)(H₂O)₅]⁺", "spin": "quintet", "spins_tried": ["quintet"], "ωB97M-V_⟨S²⟩": 6.006, "coordination_number": 6, "shape": "octahedral", "opposite_each_other": ["H₂O and H₂O", "H₂O and H₂O", "H₂O and O of H₃SiO₄"], "bonds_to_the_centre": [{"donor": "O of H₃SiO₄", "B3LYP-D4_lengths_Å": [1.969], "ωB97M-V_bond_orders": [0.3]}, {"donor": "H₂O", "B3LYP-D4_lengths_Å": [2.181, 2.184, 2.195, 2.241, 2.26], "ωB97M-V_bond_orders": [0.15, 0.15, 0.14, 0.13, 0.12]}], "ωB97M-V_charges_e": {"Fe": 1.42, "H₃SiO₄": -0.72, "H₂O, on average": 0.06}, "ωB97M-V_spin_on_the_centre": 3.78, "the_ligands'_movable_protons_are_on": {"O": 3}, "most_positive_proton": {"on": "O", "ωB97M-V_charge_e": 0.432, "B3LYP-D4_bond_length_Å": 0.971}, "ωB97M-V_levels_eV": {"highest filled": -8.456, "lowest empty": 0.374}, "ωB97M-V_dipole_D": 14.45, "ωB97M-V_SMD_solvation_energy_kJ_per_mol": -379.7, "B3LYP-D4_zero_point_energy_kJ_per_mol": 444.5, "symmetry_number": 4, "searched": {"relaxations by the learned potential": 660, "constitutions ranked by DFT": 51, "forms that DFT began to relax": 14}, "other_forms": [{"form": "[Fe(H₃SiO₄)(H₂O)₄]⁺", "spin": "quintet", "shape": "trigonal bipyramidal", "donors": {"O of H₃SiO₄": 1, "H₂O": 4}, "the_ligands'_movable_protons_are_on": {"O": 3}, "free_energy_above_it_with_no_outer_waters_kJ_per_mol": {"ωB97M-V": 4.9, "PBE0-D3(BJ)": 0.8, "r²SCAN-D4": 5.0, "LC-ωPBE-D3(BJ)": -1.6}}], "its_clusters_with_outer_waters": [{"hydrogen_bonds_given_to_the_outer_waters": 11, "hydrogen_bonds_taken_from_them": 6, "ωB97M-V_charge_on_them_e": 0.31, "B3LYP-D4_bonds_to_the_centre_Å": {"O of H₃SiO₄": [1.984], "H₂O": [2.146, 2.182, 2.215, 2.264, 2.324]}, "ωB97M-V_chemical_potential_less_that_with_no_outer_waters_kJ_per_mol": -16.3}]}, {"species": "H₃SiO₄⁻", "spin": "singlet", "the_ligands'_movable_protons_are_on": {"O": 3}, "most_positive_proton": {"on": "O", "ωB97M-V_charge_e": 0.409, "B3LYP-D4_bond_length_Å": 0.968}, "ωB97M-V_most_negative_donor's_charge_e": -1.24, "ωB97M-V_levels_eV": {"highest filled": -9.673, "lowest empty": 0.75}, "ωB97M-V_dipole_D": 2.56, "ωB97M-V_SMD_solvation_energy_kJ_per_mol": -328.1, "B3LYP-D4_zero_point_energy_kJ_per_mol": 118.1, "symmetry_number": 3, "searched": {"relaxations by the learned potential": 176, "constitutions ranked by DFT": 1, "forms that DFT began to relax": 5}, "its_clusters_with_outer_waters": [{"hydrogen_bonds_given_to_the_outer_waters": 3, "hydrogen_bonds_taken_from_them": 6, "ωB97M-V_charge_on_them_e": -0.26, "ωB97M-V_chemical_potential_less_that_with_no_outer_waters_kJ_per_mol": -28.3}, {"hydrogen_bonds_given_to_the_outer_waters": 3, "hydrogen_bonds_taken_from_them": 6, "ωB97M-V_charge_on_them_e": -0.26, "ωB97M-V_chemical_potential_less_that_with_no_outer_waters_kJ_per_mol": -24.0}, {"hydrogen_bonds_given_to_the_outer_waters": 3, "hydrogen_bonds_taken_from_them": 6, "ωB97M-V_charge_on_them_e": -0.25, "ωB97M-V_chemical_potential_less_that_with_no_outer_waters_kJ_per_mol": -29.5}]}, {"species": "[Fe(H₃SiO₄)₂(H₂O)₄]", "spin": "quintet", "spins_tried": ["quintet"], "ωB97M-V_⟨S²⟩": 6.006, "coordination_number": 6, "shape": "octahedral", "opposite_each_other": ["H₂O and H₂O", "H₂O and O of H₃SiO₄", "H₂O and O of H₃SiO₄"], "bonds_to_the_centre": [{"donor": "O of H₃SiO₄", "B3LYP-D4_lengths_Å": [1.988, 2.136], "ωB97M-V_bond_orders": [0.29, 0.18]}, {"donor": "H₂O", "B3LYP-D4_lengths_Å": [2.199, 2.213, 2.219, 2.33], "ωB97M-V_bond_orders": [0.14, 0.14, 0.14, 0.1]}], "ωB97M-V_charges_e": {"Fe": 1.41, "H₃SiO₄, on average": -0.83, "H₂O, on average": 0.06}, "ωB97M-V_spin_on_the_centre": 3.77, "the_ligands'_movable_protons_are_on": {"O": 6}, "most_positive_proton": {"on": "O", "ωB97M-V_charge_e": 0.43, "B3LYP-D4_bond_length_Å": 0.971}, "ωB97M-V_levels_eV": {"highest filled": -8.097, "lowest empty": 0.423}, "ωB97M-V_dipole_D": 23.31, "ωB97M-V_SMD_solvation_energy_kJ_per_mol": -281.9, "B3LYP-D4_zero_point_energy_kJ_per_mol": 513.2, "symmetry_number": 2, "searched": {"relaxations by the learned potential": 308, "constitutions ranked by DFT": 30, "forms that DFT began to relax": 9}, "other_forms": [{"form": "[Fe(H₃SiO₄)₂(H₂O)₃]", "spin": "quintet", "shape": "trigonal bipyramidal", "donors": {"O of H₃SiO₄": 2, "H₂O": 3}, "the_ligands'_movable_protons_are_on": {"O": 6}, "free_energy_above_it_with_no_outer_waters_kJ_per_mol": {"ωB97M-V": -3.9, "PBE0-D3(BJ)": -10.6, "r²SCAN-D4": -5.2, "LC-ωPBE-D3(BJ)": -11.1}}, {"form": "[Fe(H₃SiO₄)₂(H₂O)₂]", "spin": "quintet", "shape": "tetrahedral", "donors": {"O of H₃SiO₄": 2, "H₂O": 2}, "the_ligands'_movable_protons_are_on": {"O": 6}, "free_energy_above_it_with_no_outer_waters_kJ_per_mol": {"ωB97M-V": -3.7, "PBE0-D3(BJ)": -13.2, "r²SCAN-D4": -3.9, "LC-ωPBE-D3(BJ)": -16.0}}], "B3LYP-D4_harmonic_wavenumbers_cm⁻¹": "61 67 74 85 89 98 102 106 118 120 130 139 144 152 162 167 179 183 197 203 227 249 253 260 282 294 304 318 327 341 346 348 368 377 381 389 401 405 424 463 476 478 500 515 598 632 728 743 759 781 803 805 816 834 840 899 906 913 983 1019 1042 1066 1142 1574 1576 1578 1592 3374 3515 3524 3588 3617 3756 3757 3804 3807 3813 3819 3823 3832 3834", "B3LYP-D4_atoms_Å": "Fe 0.000 0.000 0.000; O 0.290 -0.359 -1.933; Si 1.549 0.284 -2.675; O 2.990 -0.146 -1.996; O 1.421 1.953 -2.619; O 1.761 -0.164 -4.248; O 2.007 0.579 0.443; Si 2.518 2.037 0.802; O 3.812 2.150 1.819; O 3.042 2.911 -0.494; O 1.214 2.821 1.517; O -2.136 -0.604 -0.012; O -0.545 2.191 -0.577; O 0.451 -2.006 0.778; O -0.469 0.690 2.050; H -1.491 2.392 -0.645; H 0.009 1.543 2.143; H -0.226 -2.446 1.316; H -2.316 -1.432 -0.486; H 1.060 0.060 -4.877; H 2.586 2.692 -1.336; H 0.627 2.239 -2.121; H 3.727 1.746 2.695; H 2.898 -0.014 -1.019; H 1.263 -2.043 1.310; H 1.356 3.697 1.906; H -1.407 0.896 2.190; H -0.199 2.749 0.148; H -2.738 0.047 -0.405", "forms_compared_with_outer_waters": {"about": "Each is from its own search, and as DFT left it. Their free energies are by ωB97M-V and the learned potential's vibrations, and are unsure by about 10 kJ/mol. ", "forms": [{"form": "[Fe(H₃SiO₄)₂(H₂O)₄]", "spin": "quintet", "shape": "octahedral", "donors": {"O of H₃SiO₄": 2, "H₂O": 4}, "the_ligands'_movable_protons_are_on": {"O": 6}, "free_energy_kJ_per_mol": 0}, {"form": "[Fe(H₃SiO₄)₂(H₂O)₃]", "spin": "quintet", "shape": "trigonal bipyramidal", "donors": {"O of H₃SiO₄": 2, "H₂O": 3}, "the_ligands'_movable_protons_are_on": {"O": 6}, "free_energy_kJ_per_mol": 10}]}, "its_clusters_with_outer_waters": [{"hydrogen_bonds_given_to_the_outer_waters": 8, "hydrogen_bonds_taken_from_them": 7, "ωB97M-V_charge_on_them_e": 0.08, "B3LYP-D4_bonds_to_the_centre_Å": {"O of H₃SiO₄": [2.045, 2.176], "H₂O": [2.184, 2.191, 2.214, 2.274]}, "ωB97M-V_chemical_potential_less_that_with_no_outer_waters_kJ_per_mol": -37.9}], "the_first_cluster's_B3LYP-D4_atoms_Å": "Fe 0.000 0.000 0.000; O 0.429 0.016 -2.000; Si 1.745 0.716 -2.600; O 3.104 0.256 -1.786; O 1.700 2.363 -2.542; O 1.914 0.221 -4.170; O 1.950 0.818 0.516; Si 2.176 2.301 1.077; O 3.421 2.463 2.136; O 2.526 3.386 -0.112; O 0.759 2.745 1.838; O -1.998 -0.867 -0.156; O -0.992 2.042 -0.140; O 0.683 -2.023 0.491; O -0.358 0.225 2.173; H -1.957 1.967 -0.046; H -0.130 1.155 2.376; H 0.008 -2.607 0.868; H -2.030 -1.732 -0.643; H 2.566 0.672 -4.728; H 2.251 3.107 -1.017; H 0.801 2.782 -2.660; H 3.471 1.793 2.863; H 2.910 0.399 -0.813; H 1.404 -1.950 1.162; H 0.761 3.575 2.379; H -1.299 0.080 2.427; H -0.646 2.538 0.633; H -2.621 -0.246 -0.612; O -3.473 1.054 -1.355; H -2.981 0.974 -2.210; H -4.403 0.882 -1.565; O 3.305 -2.534 -1.958; H 2.360 -2.751 -2.111; H 3.314 -1.551 -1.931; O 3.580 0.443 3.971; H 2.879 0.450 4.640; H 3.326 -0.274 3.337; O 2.817 -1.240 1.962; H 3.504 -1.750 1.470; H 2.596 -0.443 1.399; O 0.497 -2.661 -2.583; H 0.524 -2.623 -3.565; H 0.448 -1.705 -2.326; O 4.529 -2.820 0.474; H 4.484 -3.735 0.790; H 4.055 -2.821 -0.396; O 0.832 5.019 3.298; H 0.025 5.554 3.230; H 0.929 4.843 4.248; O -1.896 -3.238 -1.437; H -1.044 -3.115 -1.933; H -2.574 -3.359 -2.117; O 0.799 -2.059 -5.283; H 1.177 -1.205 -4.971; H -0.022 -1.819 -5.737; O -1.731 0.747 -3.414; H -0.948 0.378 -2.916; H -1.856 0.181 -4.189; O -0.810 3.297 -2.629; H -1.239 2.578 -3.137; H -0.922 2.999 -1.698; O -2.988 -0.522 2.384; H -3.115 -1.336 2.894; H -2.762 -0.817 1.470"}], "run_times": ["a search by a learned potential (OrbMol-v2, with a cheap continuum), with single points by B3LYP-D4 in C-PCM water in PySCF (27 atoms): 350 s on 16 vCPUs (AMD EPYC).", "relaxation of the likeliest forms by B3LYP-D4 in C-PCM water, in PySCF, 6 runs (24 to 29 atoms): 354 to 3,338 s each on 16 vCPUs (AMD EPYC, Intel Xeon).", "a search by a learned potential (OrbMol-v2, with a cheap continuum), with single points and forces by B3LYP-D4 in C-PCM water in PySCF, 6 runs (8 to 29 atoms): 79 to 2,371 s each on 16 vCPUs (AMD EPYC, Intel Xeon).", "a search by a learned potential (OrbMol-v2, with a cheap continuum), with single points by B3LYP-D4 in C-PCM water in PySCF, 2 runs (3 to 8 atoms): 18 to 67 s each on 8 vCPUs (AMD EPYC).", "relaxation of the likeliest forms by B3LYP-D4 in C-PCM water, in PySCF, 3 runs (3 to 8 atoms): 17 to 177 s each on 4 vCPUs (AMD EPYC, Intel Xeon).", "vibrations by B3LYP-D4 in C-PCM water, in PySCF, 3 runs (3 to 8 atoms): 5 to 91 s each on 4 vCPUs (AMD EPYC).", "def2-TZVPD single points in PySCF, in four functionals in SMD water, and in ωB97M-V also in C-PCM and a vacuum, 18 runs (3 to 24 atoms): 11 to 1,443 s each on 4 vCPUs (AMD EPYC).", "vibrations by B3LYP-D4 in C-PCM water, in PySCF, 6 runs (21 to 24 atoms): 657 to 1,322 s each on 16 vCPUs (AMD EPYC).", "a search of outer waters by a learned potential (OrbMol-v2, with a cheap continuum), 10 runs (44 to 65 atoms): 609 to 1,728 s each on 32 vCPUs (AMD EPYC, Intel Xeon).", "relaxation with outer waters by B3LYP-D4 in C-PCM water, in PySCF, 6 runs (60 to 65 atoms): 1,728 to 2,276 s each on 32 vCPUs (AMD EPYC, Intel Xeon).", "vibrations with outer waters by B3LYP-D4 in C-PCM water, in PySCF, 28 runs (44 to 65 atoms): 1,371 to 3,803 s each on 32 vCPUs (AMD EPYC, Intel Xeon).", "def2-TZVPD single points in PySCF, in three functionals in SMD water, 6 runs (60 to 65 atoms): 1,207 to 2,343 s each on 32 vCPUs (AMD EPYC).", "relaxation with outer waters by B3LYP-D4 in C-PCM water, in PySCF, 4 runs (44 atoms): 348 to 768 s each on 16 vCPUs (AMD EPYC, Intel Xeon).", "def2-TZVPD single points in PySCF, in three functionals in SMD water, 4 runs (44 atoms): 480 to 598 s each on 16 vCPUs (AMD EPYC, Intel Xeon).", "def2-TZVPD single points in PySCF, in four functionals in SMD water, and in ωB97M-V also in C-PCM and a vacuum, 7 runs (23 to 29 atoms): 703 to 1,385 s each on 8 vCPUs (AMD EPYC, Intel Xeon).", "vibrations by B3LYP-D4 in C-PCM water, in PySCF, 4 runs (26 to 29 atoms): 885 to 1,360 s each on 32 vCPUs (AMD EPYC)."]}